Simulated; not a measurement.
{"formula": "HTeO3", "space_group": "Pna2_1", "property": "band gap", "method": {"name": "HSE06, without phonons or spin–orbit coupling, but for the values that name the coupling", "program": "dft", "known_error": "In our tests on 150 semiconductors to which it gave 1 to 4 eV, HSE06 missed the measured gap by 0.3 eV on average, and was up to about 1 eV too narrow in ionic ones."}, "notes": ["HSE06's band edges were sought on its k-mesh, at points where the ground state's bands lie at or near their edges, and where its own levels pointed to a narrower gap. So a place that symmetry doesn't fix is usually taken from those bands, and is only rough.", "The change that spin–orbit coupling makes to the gap is from HSE06 made self-consistent with it.", "Coordinates of k are in the reciprocal axes of the conventional cell."], "caution": "The crystal's structure or ground state is in some doubt; see the notes after the results.", "values": {"band_gap_eV": 3.96, "gap_type": "indirect, but nearly direct", "valence_top_at": "Γ", "conduction_bottom_at": "near k = (0, 0.33, 0)", "least_direct_gap_eV": 3.99, "least_direct_gap_at": "Γ", "band_gap_with_spin_orbit_eV": 3.95, "gap_type_with_spin_orbit": "indirect", "least_direct_gap_with_spin_orbit_eV": 4.0}, "structure": {"cell": {"a": 12.017, "b": 8.018, "c": 4.726}, "sites": [["H", "4a", 0.2224, 0.1145, 0], ["H", "4a", 0.2495, 0.385, 0.1966], ["Te", "4a", 0.0603, 0.6404, 0.0437], ["Te", "4a", 0.1104, 0.0343, 0.4099], ["O", "4a", 0.0152, 0.9073, 0.6687], ["O", "4a", 0.0492, 0.546, 0.4057], ["O", "4a", 0.0762, 0.2349, 0.6123], ["O", "4a", 0.1484, 0.838, 0.2204], ["O", "4a", 0.209, 0.1693, 0.1837], ["O", "4a", 0.2323, 0.0048, 0.6764]], "relaxed_in": "r²SCAN+rVV10", "starting_structure": "a calculated one from the Materials Project"}, "ground_state": {"method": "r²SCAN+rVV10", "program": "dft", "energy_above_hull_meV_per_atom": 0, "band_gap_eV": 3.08, "band_gap_with_spin_orbit_eV": 3.08, "magnetic_order": "none"}, "notes_on_the_results": {"notes": ["At their nearest, the two edges' k-points lie 0.26 Å⁻¹ apart.", "The remaining notes are on the crystal's structure and ground state.", "Only estimates put some other structures of this formula higher, so one may still be lower. They rest partly on a stored DFT result in the DFT code's r²SCAN+D4, shifted by a fit to the scale of the DFT code's r²SCAN+rVV10, and partly on a structure that a learned potential relaxed, and DFT didn't."]}, "run_times": {"this_property": ["HSE06 single point with band energies, 2 runs (40 atoms): 37 s (8 k-points, bands at 2 k-points) and 1.9 min (18 k-points, bands at 7 k-points) on 16 vCPUs (AMD EPYC).", "HSE06+SOC single point with band energies (40 atoms, 8 k-points, bands at 2 k-points): 2.6 min on 32 vCPUs (AMD EPYC).", "Together these used 2.1 vCPU-hours."]}}